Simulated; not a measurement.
{"formula": "CsPuSnCl6", "space_group": "P312", "property": "orbital make-up of the electronic states", "method": {"name": "r²SCAN+U (U = 1 eV on Pu), with Löwdin's projections of the states", "program": "dft", "known_error": "We haven't tested it with a U on an f shell, and without a U another choice of orbitals often changes a share by 10 to 60% of itself, and typically moves a centre by 0.1 eV, or by 0.3 for an early metal's d and 0.7 for a metal's p."}, "notes": ["The DFT code projects the states on free atoms' orbitals, made orthogonal by Löwdin's method, and our own script averages over energy, so counts and shares are approximate.", "A shell's centre is the mean energy of the middle 80% of its filled states, over all its element's atoms, and its marks are the means around their 10% and 90% points. Its count includes its share of the bonds, so a formally empty shell has one too.", "Energies are from the valence-band top, and states are counted down to −12 eV, or −17 for Cs 5p, Pu 6d, Sn 5s, Sn 5p and Cl 3p. A shell may have gaps between its marks, so its centre is a mean and needn't be a level. Weight in a distant band can pull a mark far out, and the centre too.", "The U lowers the filled states of the shell that it acts on and raises the empty ones, so these figures depend on its size.", "In reality the 5f states of Pu are much changed by spin–orbit coupling and by correlation, which are left out, so their figures are only a rough guide.", "The shares of the highest filled and the lowest empty state are means over any states that are degenerate with them. Those within 0.3 eV can differ, since a flatter band nearby can outweigh that state.", "The rest of the states lies in shells that aren't named, such as most elements' outer s, or in no orbital, as between the atoms. Most metals' empty p shells aren't projected on, so their neighbours' counts and shares take in part of that weight.", "The empty d shell of Cs isn't projected on, so the other atoms' shares take in part of that weight.", "The d shell of Pu is wide enough to take in part of the neighbours' states, so its weight in the filled states can be too high.", "These states are calculated without spin–orbit coupling, which would split Cs 5p and Sn 5p.", "The remaining notes are on the crystal's structure and ground state.", "With spin–orbit coupling a gap in r²SCAN+U is usually too narrow, so it needn't be nearer the real one than the gap without.", "r²SCAN+U can choose the wrong magnetic order, or give one to a crystal that really has none."], "caution": "The crystal's structure or ground state is in some doubt; see the notes after the results.", "structure": {"cell": {"a": 7.381, "c": 7.435}, "sites": [["Cs", "1a", 0, 0, 0], ["Pu", "1d", "1/3", "2/3", 0.5], ["Sn", "1f", "2/3", "1/3", 0.5], ["Cl", "6l", 0.0108, 0.38, 0.2913]], "relaxed_in": "r²SCAN+U (U = 1 eV on Pu)", "starting_structure": "a calculated one from the Alexandria database"}, "values": {"filled_shells": {"Cs 5p": {"electrons_per_atom": 6.0, "centre_eV": -7.47, "lower_mark_eV": -7.5, "upper_mark_eV": -7.4}, "Pu 6d": {"electrons_per_atom": 1.7, "centre_eV": null, "lower_mark_eV": null, "upper_mark_eV": -2.3}, "Pu 5f": {"electrons_per_atom": 5.2, "centre_eV": -0.54, "lower_mark_eV": -2.2, "upper_mark_eV": 0.0}, "Sn 5s": {"electrons_per_atom": 2.0, "centre_eV": -4.59, "lower_mark_eV": -7.0, "upper_mark_eV": -0.5}, "Sn 5p": {"electrons_per_atom": 1.2, "centre_eV": null, "lower_mark_eV": null, "upper_mark_eV": -3.1}, "Cl 3p": {"electrons_per_atom": 5.5, "centre_eV": -2.74, "lower_mark_eV": -3.7, "upper_mark_eV": -1.9}}, "shares_within_0.3_eV_of_the_valence_band_top_percent": {"Pu 5f": 83, "Cl 3p": 12, "Sn 5s": 3, "the rest": 1}, "shares_within_0.3_eV_of_the_conduction_band_bottom_percent": {"Pu 5f": 92, "Cl 3p": 6, "the rest": 1}, "shares_of_the_highest_filled_state_percent": {"Pu 5f": 97, "Cl 3p": 2}, "shares_of_the_lowest_empty_state_percent": {"Pu 5f": 93, "Cl 3p": 5, "the rest": 2}, "other_spins_edge_below_the_valence_band_top_eV": 0.53, "other_spins_edge_above_the_conduction_band_bottom_eV": 1.64, "top_and_bottom_have_opposite_spins": false}, "ground_state": {"method": "r²SCAN+U", "program": "dft", "energy_above_hull_meV_per_atom": 37, "magnetic_order": "ferromagnetic", "kind_of_order_is_decided_in_this_method": false}, "notes_on_the_results": {"notes": ["Part of Pu 6d lies far down, among the s bands, which pull its lower mark down to −15.0 eV, and can pull its centre too, which comes out at −5.89 eV, so neither is given as a value.", "Part of Sn 5p lies far down, among the s bands, which pull its lower mark down to −14.8 eV, and can pull its centre too, which comes out at −4.92 eV, so neither is given as a value.", "The highest energy at which Cs 5p holds most of the states is −7.45 eV, and the next band begins 0.90 eV above that.", "The remaining notes are on the crystal's structure and ground state.", "The ground state's moments on plutonium are the spins alone, without the orbital moments that spin–orbit coupling brings. The real moments on plutonium, and their order, may be quite different, or they may vanish.", "The magnetic order is undecided, since the lowest states are too close to rank with confidence. The spins lie 7.3 Å or more apart and hardly couple, so they would be paramagnetic at all but the lowest temperatures.", "An order of the f orbitals strains the crystal by up to 1.9% and shifts atoms by up to 0.10 Å, which is averaged out in the structure that is given.", "The electrons with a U may settle in several states, and this is the lowest that a search found in this cell. An order of f orbitals can distort a crystal far more here than it really does."]}, "run_times": {"this_property": ["r²SCAN+U single point with density of states (9 atoms, 4×4×4 k-mesh, 648-point k-mesh for the density of states, spin-polarised): 59 s on 16 vCPUs (AMD EPYC)."]}}